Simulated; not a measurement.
{"formula": "K2EuMgSb2", "space_group": "Pmc2_1", "property": "Bader charges", "method": {"name": "r²SCAN+rVV10, with Bader's analysis of the density", "program": "our DFT code", "known_error": "In our tests on over 100 crystals, our DFT code's and VASP's mean charges of an element differed by 0.01 e in the median, and by about 0.3 e at most, in perchlorates, where our DFT code's match a calculation with all the electrons."}, "notes": ["Sites are numbered by element in the order of the structure's list, and are given only where an element's atoms differ by 0.05 e or more.", "A Bader charge is not an oxidation state: in a salt it's usually smaller, and in an alloy it also counts how the atoms share the space.", "Our own script averages the atoms' charges, and gives any maximum of the density on a bond between two like atoms of a non-metal or metalloid to those atoms.", "The values leave out spin–orbit coupling.", "The remaining notes are on the crystal's structure and ground state.", "r²SCAN can make the volume of a compound of divalent Eu 5% too small.", "r²SCAN puts europium's filled 4f states too high, so the real gap may be much wider than r²SCAN's.", "The ground state's two gaps alone don't show whether spin–orbit coupling has inverted the bands.", "r²SCAN+rVV10 can choose the wrong magnetic order, or give one to a crystal that really has none."], "caution": "The crystal's structure or ground state is in some doubt; see the notes after the results.", "structure": {"cell": {"a": 4.954, "b": 9.786, "c": 8.032}, "sites": [["K", "2a", 0, 0.1594, 0], ["K", "2b", 0.5, 0.0756, 0.304], ["Eu", "2a", 0, 0.4559, 0.3312], ["Mg", "2b", 0.5, 0.3263, 0.6747], ["Sb", "2a", 0, 0.1919, 0.581], ["Sb", "2b", 0.5, 0.3925, 0.0441]], "relaxed_in": "r²SCAN+rVV10", "starting_structure": "a calculated one, made by putting other elements into a structure from the Materials Project or the Crystallography Open Database and relaxing it with the learned potential PET-OMat"}, "values": {"mean_charges_e": {"K": 0.72, "Eu": 1.28, "Mg": 1.49, "Sb": -2.11}, "charges_of_unlike_sites_e": {"Sb1": -2.14, "Sb2": -2.08}, "mean_basin_volumes_Å3": {"K": 23.3, "Eu": 23.7, "Mg": 8.6, "Sb": 57.8}}, "ground_state": {"method": "r²SCAN+rVV10", "program": "our DFT code", "energy_above_hull_meV_per_atom": 1, "magnetic_order": "ferromagnetic", "kind_of_order_is_decided_in_this_method": false}, "notes_on_the_results": {"notes": ["The remaining notes are on the crystal's structure and ground state.", "The magnetic order is undecided, since the lowest states are too close to rank with confidence."]}, "run_times": {"this_property": ["Our DFT code, r²SCAN+rVV10 single point with Bader charges (12 atoms, 96 k-points, spin-polarised): 66 s on 16 vCPUs (Intel Xeon)."]}}